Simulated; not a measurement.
{"material": "amorphous Ga₀.₇Mg₀.₃O₁.₁₆N₀.₁₃ on Si", "family": "amorphous insulators on silicon, germanium and other cubic channels", "design": {"channel": "Si", "host": "Ga", "guest": "Mg", "share": 0.3, "nitrogen": 0.1}, "what": "one periodic stack of amorphous Ga₀.₇Mg₀.₃O₁.₁₆N₀.₁₃ and Si(001), with two interfaces", "formula": "Ga44Mg19N10O86Si88", "method": "A stack is periodic, with two abrupt interfaces on Si(001), and has no native oxide, interlayer, hydrogen or fixed charge. The insulator has just enough extra anions to take the electrons of the faces' cut bonds. The insulator was melted and quenched between the faces by the learned potential PET-MAD, with every mass set to 25 u, under restraints that keep the channel whole, its back bonds free of anions, the anions apart and the film unpolarised. Then r²SCAN relaxed it for up to about eight steps at one k-point, with the channel's inner planes held, and lined up the two sides by the potentials at their atoms. The insulator's edges are medians over 6 cells of the glass alone, which PET-MAD quenched and r²SCAN relaxed. They are from PBE0 with 1/ε∞ of exact exchange, in one snapshot of PET-MAD's zero-point and 300 K vibrations. The channel's edges are HSE06's at r²SCAN's lattice, with the valence edge raised as spin–orbit coupling raises r²SCAN's. The code is our DFT code, but for the channel's lattice and spin–orbit shift and the glass's ε∞, which are VASP's.", "check_against_measurements": {"summary": "This method failed its check, against internal photoemission from one group on 12 channels and photoemission from seven groups on silicon. Between channels, a change in the insulator's conduction edge over the channel's valence edge was 0.68 eV off (root mean square), where 0.5 was allowed and predicting no change gives 0.70. A change of insulator was 0.69 eV off for electrons, against 0.64, and 0.87 for holes, against 0.92. Without silica, both were about twice as far off as predicting no change. Against internal photoemission, the conduction edges of insulators other than silica lay 0.5 eV too low on silicon, on average, and 0.5 eV too high on germanium. Barriers for holes were 0.7 eV too high on average, and Al₂O₃'s and HfO₂'s on silicon 0.9 to 2.3 eV too high. Nine of the alloy channels weren't compared, SiGe among them. The channel's gap, which the barrier for electrons subtracts, is unchecked, as are the density, the permittivity and the bonds.", "properties": {}}, "caveats": ["The potential feels no long-range field, and it sets where the ions near the interface end up, and so the interface's dipole. Melting eight pairs again in r²SCAN moved their mean barriers by up to 0.7 eV, and the standard errors leave that out.", "A stack has a gap if r²SCAN gives it over 0.3 eV at its one k-point. The others are averaged in, and the mean is unsound if they are the majority.", "By our own rule, a cell is partly crystallised if its cations' strongest Bragg peak is over half a perfect crystal's. Glassy ones have 0.15 to 0.4 of it, and some lie between.", "The hybrid's gaps of these glasses can miss those of real films by about 2 eV either way. Silica's is 9.9 eV against a measured 8.9 (Afanas'ev and Stesmans, 2000)."], "this_stack": {"electron_barrier_ev": 0.135, "hole_barrier_ev": 3.319, "r2scan_gap_at_one_k_point_ev": 0.877}, "mean_of_all_stacks": {"electron_barrier_ev": -0.106, "hole_barrier_ev": 3.561, "percent_with_a_gap": 50.0}, "partly_crystallised": false, "strongest_bragg_peak_of_the_cations": 0.174, "mean_atom_of_the_channel_faces": {"bonds_to_insulator_anions": 2.062, "bonds_to_insulator_cations": 0.125, "bonds_along_the_face": 0.0, "share_with_under_four_bonds": 0.0}, "largest_force_left_ev_angstrom": 0.018, "quench_ps": 13.8, "structure_from_learned_potential": {"lattice_angstrom": [[10.88, 0.0, 0.0], [0.0, 10.88, 0.0], [0.0, 0.0, 32.532]], "sites_fractional": [["Si", 0.9789, 0.9857, 0.4128], ["Si", 0.2751, 0.2719, 0.4204], ["Si", 0.9871, 0.4703, 0.423], ["Si", 0.2813, 0.7717, 0.4157], ["Si", 0.4931, 0.9744, 0.4136], ["Si", 0.7708, 0.2656, 0.4332], ["Si", 0.4952, 0.4791, 0.4223], ["Si", 0.7777, 0.7725, 0.4148], ["Si", 0.1281, 0.3716, 0.3778], ["Si", 0.3813, 0.1279, 0.3785], ["Si", 0.1289, 0.8741, 0.3755], ["Si", 0.3829, 0.6186, 0.3786], ["Si", 0.6376, 0.3715, 0.3799], ["Si", 0.8682, 0.135, 0.3769], ["Si", 0.6301, 0.8676, 0.372], ["Si", 0.8851, 0.619, 0.3799], ["Si", 0.001, 0.2499, 0.3348], ["Si", 0.2528, 0.0047, 0.3352], ["Si", 0.0024, 0.7468, 0.3352], ["Si", 0.2493, 0.5014, 0.3358], ["Si", 0.5059, 0.2537, 0.3362], ["Si", 0.7515, 0.0046, 0.3338], ["Si", 0.4992, 0.7441, 0.3336], ["Si", 0.7522, 0.5014, 0.3365], ["Si", 0.125, 0.125, 0.2926], ["Si", 0.375, 0.375, 0.2926], ["Si", 0.125, 0.625, 0.2926], ["Si", 0.375, 0.875, 0.2926], ["Si", 0.625, 0.125, 0.2926], ["Si", 0.875, 0.375, 0.2926], ["Si", 0.625, 0.625, 0.2926], ["Si", 0.875, 0.875, 0.2926], ["Si", 0.0, 0.0, 0.2508], ["Si", 0.25, 0.25, 0.2508], ["Si", 0.0, 0.5, 0.2508], ["Si", 0.25, 0.75, 0.2508], ["Si", 0.5, 0.0, 0.2508], ["Si", 0.75, 0.25, 0.2508], ["Si", 0.5, 0.5, 0.2508], ["Si", 0.75, 0.75, 0.2508], ["Si", 0.125, 0.375, 0.209], ["Si", 0.375, 0.125, 0.209], ["Si", 0.125, 0.875, 0.209], ["Si", 0.375, 0.625, 0.209], ["Si", 0.625, 0.375, 0.209], ["Si", 0.875, 0.125, 0.209], ["Si", 0.625, 0.875, 0.209], ["Si", 0.875, 0.625, 0.209], ["Si", 0.0, 0.25, 0.1672], ["Si", 0.25, 0.0, 0.1672], ["Si", 0.0, 0.75, 0.1672], ["Si", 0.25, 0.5, 0.1672], ["Si", 0.5, 0.25, 0.1672], ["Si", 0.75, 0.0, 0.1672], ["Si", 0.5, 0.75, 0.1672], ["Si", 0.75, 0.5, 0.1672], ["Si", 0.125, 0.125, 0.1254], ["Si", 0.375, 0.375, 0.1254], ["Si", 0.125, 0.625, 0.1254], ["Si", 0.375, 0.875, 0.1254], ["Si", 0.625, 0.125, 0.1254], ["Si", 0.875, 0.375, 0.1254], ["Si", 0.625, 0.625, 0.1254], ["Si", 0.875, 0.875, 0.1254], ["Si", 0.9928, 0.0044, 0.083], ["Si", 0.2452, 0.2511, 0.0811], ["Si", 0.003, 0.497, 0.0805], ["Si", 0.2494, 0.7504, 0.0822], ["Si", 0.4999, 0.9981, 0.0815], ["Si", 0.751, 0.2476, 0.0826], ["Si", 0.4968, 0.505, 0.0852], ["Si", 0.7548, 0.7471, 0.084], ["Si", 0.1177, 0.369, 0.034], ["Si", 0.3704, 0.1226, 0.0393], ["Si", 0.1164, 0.8758, 0.0429], ["Si", 0.3794, 0.6272, 0.0402], ["Si", 0.6249, 0.3817, 0.0459], ["Si", 0.8645, 0.12, 0.0367], ["Si", 0.628, 0.8649, 0.0419], ["Si", 0.8794, 0.627, 0.0397], ["Si", 0.0022, 0.2148, 0.9893], ["Si", 0.2165, 0.0142, 0.9999], ["Si", 0.984, 0.7717, 0.9962], ["Si", 0.2755, 0.4835, 0.9989], ["Si", 0.4888, 0.2732, 0.0048], ["Si", 0.7597, 0.9653, 0.9951], ["Si", 0.5316, 0.7226, 0.9969], ["Si", 0.7342, 0.515, 0.0018], ["O", 0.0527, 0.645, 0.7152], ["O", 0.0215, 0.2361, 0.6088], ["O", 0.0075, 0.7952, 0.493], ["O", 0.6576, 0.2882, 0.4678], ["Ga", 0.5463, 0.5324, 0.6143], ["Ga", 0.0566, 0.5809, 0.837], ["Mg", 0.163, 0.8616, 0.9135], ["N", 0.1414, 0.6869, 0.8739], ["Ga", 0.6281, 0.2128, 0.7829], ["Mg", 0.8795, 0.8469, 0.535], ["O", 0.7134, 0.5284, 0.6239], ["Mg", 0.9421, 0.8223, 0.8626], ["O", 0.6845, 0.2852, 0.6673], ["O", 0.5725, 0.2341, 0.967], ["O", 0.4696, 0.9465, 0.5678], ["Ga", 0.9855, 0.1385, 0.4934], ["O", 0.603, 0.9069, 0.8611], ["N", 0.1089, 0.5217, 0.7824], ["Ga", 0.5409, 0.7671, 0.8242], ["O", 0.3808, 0.8807, 0.4277], ["O", 0.875, 0.87, 0.982], ["O", 0.211, 0.2417, 0.4633], ["Mg", 0.7745, 0.4491, 0.6778], ["Ga", 0.0955, 0.3132, 0.8839], ["Mg", 0.6732, 0.045, 0.5795], ["Ga", 0.3449, 0.3985, 0.9251], ["O", 0.2423, 0.4675, 0.7013], ["Ga", 0.331, 0.3495, 0.5796], ["O", 0.4422, 0.5916, 0.6561], ["O", 0.6297, 0.8513, 0.6189], ["Ga", 0.0925, 0.6657, 0.5862], ["O", 0.5658, 0.0978, 0.6285], ["O", 0.4635, 0.3526, 0.8877], ["O", 0.6756, 0.6892, 0.8063], ["N", 0.2572, 0.5298, 0.9491], ["Mg", 0.9406, 0.1752, 0.7998], ["O", 0.9686, 0.5469, 0.5917], ["O", 0.8726, 0.1265, 0.7073], ["O", 0.5748, 0.9998, 0.4556], ["O", 0.2046, 0.3219, 0.8399], ["Mg", 0.4624, 0.0506, 0.7019], ["O", 0.3141, 0.0146, 0.7434], ["Ga", 0.2747, 0.2951, 0.7054], ["O", 0.002, 0.3094, 0.7618], ["Ga", 0.1129, 0.9507, 0.568], ["O", 0.7527, 0.7147, 0.5495], ["O", 0.7478, 0.4906, 0.5282], ["O", 0.8091, 0.5367, 0.7309], ["O", 0.2321, 0.98, 0.5281], ["O", 0.3344, 0.8738, 0.8808], ["Mg", 0.3441, 0.2166, 0.8701], ["O", 0.2112, 0.8301, 0.8038], ["Ga", 0.458, 0.7309, 0.6922], ["O", 0.8321, 0.1592, 0.467], ["O", 0.8041, 0.4465, 0.9643], ["Ga", 0.3824, 0.14, 0.7811], ["O", 0.2317, 0.272, 0.9157], ["O", 0.2951, 0.1856, 0.5827], ["Mg", 0.1558, 0.3688, 0.5009], ["Ga", 0.2858, 0.7376, 0.8495], ["O", 0.5294, 0.7422, 0.5069], ["O", 0.1127, 0.114, 0.9854], ["N", 0.1442, 0.1823, 0.6922], ["O", 0.0684, 0.5113, 0.4649], ["O", 0.7128, 0.9513, 0.5251], ["O", 0.7345, 0.4808, 0.8762], ["Ga", 0.5294, 0.2566, 0.6448], ["Ga", 0.6981, 0.0549, 0.8422], ["O", 0.4651, 0.8962, 0.7974], ["O", 0.6783, 0.991, 0.6962], ["Ga", 0.277, 0.5487, 0.6519], ["O", 0.9754, 0.2137, 0.8583], ["N", 0.3366, 0.7107, 0.7323], ["O", 0.916, 0.6686, 0.826], ["N", 0.0165, 0.4731, 0.8916], ["Ga", 0.3706, 0.0733, 0.5457], ["Ga", 0.8606, 0.4532, 0.9135], ["O", 0.1131, 0.8947, 0.6999], ["N", 0.6878, 0.9932, 0.9492], ["O", 0.4965, 0.7872, 0.9549], ["Ga", 0.1506, 0.9821, 0.8237], ["O", 0.5306, 0.5171, 0.4708], ["Mg", 0.5799, 0.7798, 0.5657], ["Ga", 0.207, 0.6056, 0.7412], ["Ga", 0.1581, 0.3552, 0.7885], ["Mg", 0.7407, 0.6917, 0.7499], ["Mg", 0.1539, 0.903, 0.4809], ["O", 0.2926, 0.0795, 0.829], ["O", 0.4253, 0.6583, 0.8379], ["Mg", 0.0335, 0.4058, 0.6245], ["O", 0.0199, 0.8123, 0.5754], ["O", 0.0715, 0.9438, 0.8703], ["Ga", 0.7173, 0.8803, 0.9077], ["O", 0.1871, 0.624, 0.5389], ["O", 0.3862, 0.3746, 0.9851], ["O", 0.3921, 0.216, 0.6744], ["Ga", 0.767, 0.6287, 0.8491], ["Ga", 0.4362, 0.9887, 0.8513], ["Mg", 0.6609, 0.123, 0.4984], ["O", 0.1812, 0.977, 0.6183], ["O", 0.7943, 0.7404, 0.8927], ["Ga", 0.8044, 0.5743, 0.5769], ["Mg", 0.1742, 0.1542, 0.629], ["O", 0.2308, 0.7376, 0.462], ["O", 0.9992, 0.2904, 0.5161], ["O", 0.3318, 0.4104, 0.5263], ["Ga", 0.2252, 0.8575, 0.6566], ["O", 0.7611, 0.197, 0.5505], ["O", 0.8706, 0.7827, 0.6605], ["Ga", 0.6001, 0.1293, 0.9258], ["N", 0.7635, 0.099, 0.7896], ["Ga", 0.7153, 0.8336, 0.6677], ["O", 0.8704, 0.8867, 0.425], ["Ga", 0.9705, 0.5038, 0.7387], ["Mg", 0.4118, 0.9216, 0.9336], ["Ga", 0.4833, 0.9432, 0.6237], ["O", 0.9561, 0.3997, 0.6822], ["O", 0.0564, 0.7316, 0.9535], ["O", 0.4834, 0.3731, 0.6068], ["O", 0.3923, 0.3677, 0.4345], ["O", 0.5168, 0.1626, 0.7448], ["Ga", 0.7507, 0.1241, 0.665], ["O", 0.2542, 0.9394, 0.959], ["Mg", 0.8154, 0.3319, 0.5128], ["Ga", 0.6244, 0.8659, 0.4862], ["O", 0.219, 0.4334, 0.6146], ["Ga", 0.1466, 0.0435, 0.728], ["O", 0.8318, 0.9841, 0.8749], ["O", 0.8731, 0.3813, 0.4402], ["O", 0.6307, 0.6127, 0.9852], ["Ga", 0.9027, 0.1577, 0.5805], ["N", 0.3958, 0.8871, 0.6686], ["O", 0.4856, 0.1646, 0.5185], ["O", 0.9451, 0.2304, 0.942], ["Ga", 0.6539, 0.6136, 0.5031], ["O", 0.2908, 0.2788, 0.7622], ["O", 0.4492, 0.0769, 0.9037], ["N", 0.7014, 0.195, 0.8827], ["O", 0.0529, 0.0314, 0.4548], ["Ga", 0.9916, 0.249, 0.7065], ["O", 0.8165, 0.0609, 0.6179], ["O", 0.7186, 0.7345, 0.4602], ["O", 0.636, 0.3596, 0.8071], ["Ga", 0.621, 0.3471, 0.8627], ["Ga", 0.8699, 0.147, 0.8969], ["O", 0.067, 0.0529, 0.7791], ["O", 0.499, 0.6144, 0.5693], ["Ga", 0.1219, 0.5927, 0.9221], ["Mg", 0.3728, 0.5979, 0.5271], ["O", 0.9776, 0.0382, 0.5428], ["Ga", 0.3318, 0.8496, 0.7646], ["Mg", 0.4758, 0.3269, 0.4923], ["O", 0.6232, 0.7363, 0.7043], ["O", 0.5119, 0.1359, 0.8249], ["Ga", 0.792, 0.0029, 0.7423], ["Ga", 0.0993, 0.6597, 0.4912], ["O", 0.8553, 0.8454, 0.744], ["Ga", 0.9719, 0.7924, 0.7043], ["O", 0.1945, 0.6935, 0.6336]]}, "structure_after_r2scan": {"lattice_angstrom": [[10.88, 0.0, 0.0], [0.0, 10.88, 0.0], [0.0, 0.0, 32.532]], "sites_fractional": [["Si", 0.9769, 0.9874, 0.4132], ["Si", 0.2735, 0.2738, 0.4208], ["Si", 0.9821, 0.4724, 0.4232], ["Si", 0.2778, 0.7738, 0.4166], ["Si", 0.4888, 0.9761, 0.4135], ["Si", 0.7645, 0.2685, 0.4309], ["Si", 0.4911, 0.4823, 0.4214], ["Si", 0.7752, 0.7759, 0.4153], ["Si", 0.1251, 0.3726, 0.3785], ["Si", 0.3795, 0.1303, 0.3786], ["Si", 0.1272, 0.8761, 0.3762], ["Si", 0.3788, 0.6217, 0.379], ["Si", 0.6348, 0.3753, 0.3802], ["Si", 0.8672, 0.1368, 0.3778], ["Si", 0.6278, 0.8702, 0.3723], ["Si", 0.8824, 0.6214, 0.3802], ["Si", 0.0001, 0.2493, 0.3349], ["Si", 0.2528, 0.0046, 0.3353], ["Si", 0.0021, 0.7477, 0.3353], ["Si", 0.2479, 0.5011, 0.3358], ["Si", 0.5057, 0.2548, 0.336], ["Si", 0.7522, 0.0051, 0.334], ["Si", 0.4988, 0.7448, 0.3337], ["Si", 0.7515, 0.5016, 0.3361], ["Si", 0.125, 0.125, 0.2926], ["Si", 0.375, 0.375, 0.2926], ["Si", 0.125, 0.625, 0.2926], ["Si", 0.375, 0.875, 0.2926], ["Si", 0.625, 0.125, 0.2926], ["Si", 0.875, 0.375, 0.2926], ["Si", 0.625, 0.625, 0.2926], ["Si", 0.875, 0.875, 0.2926], ["Si", 0.0, 0.0, 0.2508], ["Si", 0.25, 0.25, 0.2508], ["Si", 0.0, 0.5, 0.2508], ["Si", 0.25, 0.75, 0.2508], ["Si", 0.5, 0.0, 0.2508], ["Si", 0.75, 0.25, 0.2508], ["Si", 0.5, 0.5, 0.2508], ["Si", 0.75, 0.75, 0.2508], ["Si", 0.125, 0.375, 0.209], ["Si", 0.375, 0.125, 0.209], ["Si", 0.125, 0.875, 0.209], ["Si", 0.375, 0.625, 0.209], ["Si", 0.625, 0.375, 0.209], ["Si", 0.875, 0.125, 0.209], ["Si", 0.625, 0.875, 0.209], ["Si", 0.875, 0.625, 0.209], ["Si", 0.0, 0.25, 0.1672], ["Si", 0.25, 0.0, 0.1672], ["Si", 0.0, 0.75, 0.1672], ["Si", 0.25, 0.5, 0.1672], ["Si", 0.5, 0.25, 0.1672], ["Si", 0.75, 0.0, 0.1672], ["Si", 0.5, 0.75, 0.1672], ["Si", 0.75, 0.5, 0.1672], ["Si", 0.125, 0.125, 0.1254], ["Si", 0.375, 0.375, 0.1254], ["Si", 0.125, 0.625, 0.1254], ["Si", 0.375, 0.875, 0.1254], ["Si", 0.625, 0.125, 0.1254], ["Si", 0.875, 0.375, 0.1254], ["Si", 0.625, 0.625, 0.1254], ["Si", 0.875, 0.875, 0.1254], ["Si", 0.9923, 0.004, 0.0834], ["Si", 0.2459, 0.2493, 0.0813], ["Si", 0.0027, 0.4962, 0.0811], ["Si", 0.2501, 0.7502, 0.0825], ["Si", 0.4996, 0.998, 0.082], ["Si", 0.7505, 0.2486, 0.083], ["Si", 0.4963, 0.5075, 0.0848], ["Si", 0.7535, 0.7473, 0.0843], ["Si", 0.1169, 0.3673, 0.0347], ["Si", 0.3705, 0.1196, 0.0392], ["Si", 0.1144, 0.8728, 0.044], ["Si", 0.379, 0.631, 0.0385], ["Si", 0.6238, 0.3815, 0.0463], ["Si", 0.8647, 0.1213, 0.0373], ["Si", 0.6287, 0.8678, 0.0421], ["Si", 0.8782, 0.6258, 0.0407], ["Si", 0.005, 0.2118, 0.9909], ["Si", 0.2149, 0.0095, 0.0015], ["Si", 0.9804, 0.7707, 0.9976], ["Si", 0.2733, 0.4815, 0.0007], ["Si", 0.4875, 0.2729, 0.0059], ["Si", 0.7614, 0.9689, 0.9966], ["Si", 0.5375, 0.7265, 0.9961], ["Si", 0.7331, 0.5146, 0.0031], ["O", 0.0379, 0.6504, 0.7157], ["O", 0.0054, 0.2399, 0.6101], ["O", 0.0027, 0.8015, 0.4953], ["O", 0.6518, 0.2919, 0.4672], ["Ga", 0.5324, 0.5398, 0.6158], ["Ga", 0.0478, 0.5843, 0.8397], ["Mg", 0.1596, 0.852, 0.9152], ["N", 0.1454, 0.6782, 0.8761], ["Ga", 0.6093, 0.2076, 0.7868], ["Mg", 0.87, 0.8547, 0.5367], ["O", 0.6998, 0.5321, 0.6247], ["Mg", 0.9184, 0.8298, 0.8714], ["O", 0.6675, 0.2896, 0.6695], ["O", 0.5687, 0.2409, 0.9666], ["O", 0.4641, 0.9566, 0.5694], ["Ga", 0.976, 0.1413, 0.4937], ["O", 0.591, 0.9094, 0.8643], ["N", 0.0902, 0.5254, 0.7832], ["Ga", 0.5349, 0.7754, 0.8259], ["O", 0.3777, 0.8825, 0.4292], ["O", 0.8737, 0.8708, 0.9836], ["O", 0.2145, 0.243, 0.4647], ["Mg", 0.7591, 0.4528, 0.6791], ["Ga", 0.0907, 0.313, 0.8849], ["Mg", 0.647, 0.0684, 0.5768], ["Ga", 0.3418, 0.3973, 0.9267], ["O", 0.2252, 0.4718, 0.7024], ["Ga", 0.3197, 0.3559, 0.5802], ["O", 0.4282, 0.5928, 0.6587], ["O", 0.6082, 0.8432, 0.6225], ["Ga", 0.08, 0.6702, 0.587], ["O", 0.549, 0.1026, 0.6313], ["O", 0.4592, 0.3578, 0.8885], ["O", 0.6703, 0.6965, 0.8087], ["N", 0.2533, 0.5276, 0.951], ["Mg", 0.9267, 0.1722, 0.8021], ["O", 0.956, 0.5515, 0.5932], ["O", 0.853, 0.1303, 0.7085], ["O", 0.5687, 0.0035, 0.456], ["O", 0.1965, 0.3299, 0.8403], ["Mg", 0.4432, 0.0557, 0.703], ["O", 0.2971, 0.0163, 0.745], ["Ga", 0.2553, 0.2992, 0.7065], ["O", 0.9871, 0.3055, 0.7642], ["Ga", 0.103, 0.955, 0.5683], ["O", 0.7453, 0.7225, 0.5518], ["O", 0.7391, 0.4976, 0.5284], ["O", 0.7943, 0.5419, 0.732], ["O", 0.2251, 0.9839, 0.5293], ["O", 0.33, 0.8728, 0.8824], ["Mg", 0.3403, 0.2254, 0.868], ["O", 0.2025, 0.8277, 0.8061], ["Ga", 0.4416, 0.7344, 0.6936], ["O", 0.8256, 0.1622, 0.4669], ["O", 0.8031, 0.4459, 0.9656], ["Ga", 0.3614, 0.1438, 0.7823], ["O", 0.2293, 0.2724, 0.9155], ["O", 0.2832, 0.192, 0.5831], ["Mg", 0.1504, 0.3705, 0.5004], ["Ga", 0.2827, 0.7358, 0.8507], ["O", 0.5246, 0.7447, 0.5079], ["O", 0.1141, 0.1097, 0.9851], ["N", 0.1266, 0.184, 0.6937], ["O", 0.0616, 0.5147, 0.4656], ["O", 0.7021, 0.9585, 0.526], ["O", 0.7275, 0.4808, 0.8779], ["Ga", 0.5124, 0.2628, 0.6471], ["Ga", 0.7011, 0.0461, 0.8467], ["O", 0.4546, 0.902, 0.799], ["O", 0.663, 0.9923, 0.6973], ["Ga", 0.2632, 0.5521, 0.653], ["O", 0.9709, 0.2131, 0.8599], ["N", 0.3217, 0.7138, 0.7343], ["O", 0.9077, 0.6766, 0.8345], ["N", 0.0104, 0.4719, 0.8929], ["Ga", 0.3618, 0.0802, 0.5465], ["Ga", 0.8549, 0.4522, 0.9144], ["O", 0.0965, 0.8988, 0.6999], ["N", 0.6874, 0.9978, 0.9511], ["O", 0.5208, 0.7944, 0.9506], ["Ga", 0.1343, 0.9765, 0.8261], ["O", 0.5292, 0.5209, 0.4696], ["Mg", 0.5733, 0.7843, 0.5668], ["Ga", 0.1905, 0.6102, 0.7424], ["Ga", 0.1405, 0.3585, 0.7896], ["Mg", 0.7252, 0.6955, 0.7514], ["Mg", 0.1501, 0.907, 0.4814], ["O", 0.2731, 0.078, 0.8308], ["O", 0.4243, 0.6611, 0.8388], ["Mg", 0.0196, 0.4099, 0.6256], ["O", 0.0094, 0.8183, 0.5777], ["O", 0.064, 0.9347, 0.8738], ["Ga", 0.6672, 0.8571, 0.9183], ["O", 0.1758, 0.6293, 0.5404], ["O", 0.3822, 0.3729, 0.9871], ["O", 0.3744, 0.2216, 0.6761], ["Ga", 0.7546, 0.6321, 0.8525], ["Ga", 0.4228, 0.9953, 0.8526], ["Mg", 0.6584, 0.1276, 0.4964], ["O", 0.1707, 0.9827, 0.6189], ["O", 0.7673, 0.7406, 0.8975], ["Ga", 0.7923, 0.5802, 0.5779], ["Mg", 0.1596, 0.1594, 0.6296], ["O", 0.2269, 0.739, 0.4633], ["O", 0.9939, 0.2934, 0.516], ["O", 0.3257, 0.4174, 0.5271], ["Ga", 0.2102, 0.8621, 0.6571], ["O", 0.7523, 0.2078, 0.5492], ["O", 0.8535, 0.7848, 0.6615], ["Ga", 0.5971, 0.1304, 0.9272], ["N", 0.7461, 0.0943, 0.7924], ["Ga", 0.6983, 0.8339, 0.6698], ["O", 0.8683, 0.8893, 0.4264], ["Ga", 0.9558, 0.5103, 0.7389], ["Mg", 0.4057, 0.9241, 0.9344], ["Ga", 0.4709, 0.9448, 0.6254], ["O", 0.9419, 0.4032, 0.6843], ["O", 0.0479, 0.7278, 0.9541], ["O", 0.4698, 0.3794, 0.6086], ["O", 0.3902, 0.3705, 0.4347], ["O", 0.5003, 0.1614, 0.747], ["Ga", 0.7309, 0.1261, 0.6655], ["O", 0.253, 0.9276, 0.9617], ["Mg", 0.809, 0.3397, 0.51], ["Ga", 0.6175, 0.8702, 0.4869], ["O", 0.206, 0.4357, 0.6159], ["Ga", 0.13, 0.0445, 0.7296], ["O", 0.8317, 0.9883, 0.8771], ["O", 0.868, 0.3851, 0.4411], ["O", 0.6328, 0.6143, 0.9851], ["Ga", 0.888, 0.1619, 0.5807], ["N", 0.3795, 0.8906, 0.6699], ["O", 0.4846, 0.1702, 0.5219], ["O", 0.9454, 0.2279, 0.9439], ["Ga", 0.648, 0.6179, 0.5011], ["O", 0.2725, 0.2821, 0.7629], ["O", 0.4448, 0.0781, 0.9056], ["N", 0.6965, 0.1942, 0.8837], ["O", 0.0482, 0.0347, 0.4558], ["Ga", 0.974, 0.2508, 0.7085], ["O", 0.7921, 0.07, 0.6168], ["O", 0.7153, 0.7401, 0.4612], ["O", 0.6305, 0.357, 0.8086], ["Ga", 0.6164, 0.3463, 0.8641], ["Ga", 0.8665, 0.1457, 0.8992], ["O", 0.0505, 0.0473, 0.7809], ["O", 0.4804, 0.6252, 0.5724], ["Ga", 0.1178, 0.5871, 0.9239], ["Mg", 0.3611, 0.6059, 0.5287], ["O", 0.9671, 0.0427, 0.5439], ["Ga", 0.3204, 0.8528, 0.7665], ["Mg", 0.4733, 0.3311, 0.4925], ["O", 0.6057, 0.7403, 0.7074], ["O", 0.4824, 0.1511, 0.8268], ["Ga", 0.7755, 0.0053, 0.7434], ["Ga", 0.0915, 0.6642, 0.4916], ["O", 0.8402, 0.8478, 0.7446], ["Ga", 0.9563, 0.7967, 0.7047], ["O", 0.1817, 0.6968, 0.6348]]}, "definitions": "The barrier for holes is the channel's valence edge less the insulator's, and that for electrons is the insulator's conduction edge less the channel's. By our own rule, the glass's valence edge passes over one filled level for every 20 anions, which in oxides usually puts it 0.2 to 0.7 eV under the highest, and with nitrogen can put it further. Its conduction edge passes over up to as many empty levels that are spread over fewer than ten atoms.", "run_times": ["r²SCAN and HSE06 on the channel's crystal in our DFT code (8 atoms): 26 s on 16 vCPUs (Intel Xeon).", "melt, quench and vibrations of the glass with PET-MAD, 6 runs (128 atoms): 2,929 to 4,520 s each on 4 vCPUs (AMD EPYC).", "r²SCAN relaxation of the glass in our DFT code, 6 runs (128 atoms): 107 to 373 s each on 16 vCPUs (AMD EPYC, Intel Xeon).", "levels of the glass in our DFT code, once with HSE06 and twice with dielectric-dependent PBE0, 6 runs (128 atoms): 424 to 734 s each on 16 vCPUs (AMD EPYC, Intel Xeon).", "melt and quench of the insulator on the channel with PET-MAD, 10 runs (247 atoms): 825 to 1,395 s each on 16 vCPUs (AMD EPYC, Intel Xeon).", "r²SCAN relaxation of the stack in our DFT code, 10 runs (247 atoms): 130 to 752 s each on 16 vCPUs (AMD EPYC, Intel Xeon)."]}